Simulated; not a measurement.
{"formula": "YPtCuSi2", "space_group": "I-4m2", "property": "electric field gradients and quadrupole couplings", "method": {"name": "r²SCAN", "program": "dft", "known_error": "These runs use's own PAW data, which differ from the ground state's."}, "notes": ["The gradients are for atoms at rest. Vzz is the tensor's principal value of largest size. A coupling is the size of eQVzz/h, for the isotope's tabulated quadrupole moment Q (Stone, IAEA, INDC(NDS)-0833, 2021).", "Spin–orbit coupling is left out, which can move the gradients at and beside Pt. In our tests it moved some heavy elements' by next to nothing, and Bi's in Bi₂Se₃ by over half.", "We haven't compared a gradient at Pt with measurement, so the known error doesn't cover it."], "caution": "Some of these results are doubtful; see the notes after them.", "structure": {"cell": {"a": 4.043, "c": 9.998}, "sites": [["Y", "2a", 0, 0, 0], ["Pt", "2c", 0, 0.5, 0.25], ["Cu", "2d", 0, 0.5, 0.75], ["Si", "4e", 0, 0, 0.3829]], "relaxed_in": "r²SCAN", "starting_structure": "a calculated one from the Alexandria database"}, "values": {"sites": {"Y": {"Vzz_1e21_V_per_m2": 0.04}, "Pt": {"Vzz_1e21_V_per_m2": -7.52, "asymmetry": 0.0, "Vzz_axis": "along c"}, "Cu": {"Vzz_1e21_V_per_m2": 0.41, "asymmetry": 0.0, "isotope": "63Cu", "quadrupole_coupling_size_MHz": 2.16, "highest_NQR_line_MHz": 1.08}, "Si": {"Vzz_1e21_V_per_m2": -0.58, "asymmetry": 0.94}}}, "ground_state": {"method": "r²SCAN", "program": "dft", "energy_above_hull_meV_per_atom": 8, "magnetic_order": "none"}, "notes_on_the_results": {"notes": ["By Löwdin's projections in the DFT code, Pt's d orbitals hold 9.03 electrons, and dxy + dx²−y² − (dxz + dyz)/2 − dz² is +0.05, with z along the axis of Vzz. These counts move charge from anions to cations, so they compare only between sites with like neighbours, and to about 0.03 electron. A positive imbalance makes Vzz more positive, but uneven p orbitals, which aren't counted, often outweigh it.", "The gradient at Pt is what is left of large parts that cancel.", "At Y, Cu and Si, a coarser mesh of k-points may change the gradient by up to a quarter, or by 0.04 × 10²¹ V/m² where it is small.", "At Y the asymmetry comes out as 0.00. Only Vzz is given as a value, and it shows only that the gradient is near zero, since in a metal so small a one may be mostly the k-mesh's noise.", "Where the asymmetry is near 1, Vzz's sign and axis say little."]}, "run_times": {"this_property": ["r²SCAN single point with electric field gradients (5 atoms, 4,800 k-points): 25 s on 4 vCPUs (Intel Xeon).", "r²SCAN single point with electric field gradients on a coarser k-mesh as a check (5 atoms, 2,304 k-points): 43 s on 4 vCPUs (Intel Xeon).", "r²SCAN single point (5 atoms, 1,125 k-points): 14 s on 4 vCPUs (AMD EPYC).", "Together these used 5.5 vCPU-minutes."]}}